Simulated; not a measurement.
{"formula": "TiRhZnIn", "space_group": "F-43m", "property": "optical response and colour of a metal", "method": {"name": "r²SCAN", "program": "dft", "known_error": "In our tests on 21 metals, its reflectance near 633 nm missed the measured one by 4 percentage points in the median, but by 19 to 28 in copper, TiN and AuAl₂, and in an earlier test by 38 in VN."}, "notes": ["The spectrum is that of independent particles, without local fields or spin–orbit coupling. The free electrons' damping isn't calculated, but taken as 0.1 eV. The transitions between bands are smeared by 0.1 eV, and their lifetimes, which would smooth peaks and dips, are left out.", "A reflectance is a flat surface's at normal incidence, and the colour is that of its mirror reflection in daylight. They and ε are means over polarisations. The film is free-standing and has that mean ε, and the sunlight is AM1.5G. The sphere is far smaller than the wavelength, and a value for a range is a mean over photon energy. The dip is the lowest clear local minimum from 390 to 750 nm, and its place is only rough.", "The lowest plasmon is taken as the first energy at which ε₁ rises through zero with an ε₂ under 2, or under 5 if that zero is sharp. The strongest peak of energy loss can lie far higher. Over 8 eV ε₁ often grazes zero, so the plasmon can be many eV wide, and another zero could have counted. Its energy hasn't been tested against measurement."], "values": {"unscreened_plasma_energy_of_free_electrons_eV": 1.42, "lowest_plasmon_eV": 13.35, "interband_onset_eV": 0.91, "reflectance_percent": {"450 nm": 43, "550 nm": 46, "633 nm": 53, "650 nm": 54}, "permittivity_at_633_nm": {"ε1": 2.4, "ε2": 21}, "dip_in_reflectance": {"wavelength_nm": 440, "reflectance_percent": 42}, "interband_ε2": {"0.5 eV": 0.07, "0.75 eV": 0.02, "1 eV": 9.1, "1.25 eV": 74, "1.5 eV": 41, "2 eV": 21, "3 eV": 18, "5 eV": 9.5}, "colour_CIELAB": {"L*": 75, "a*": 5, "b*": 3, "C*": 6}, "sunlight_absorbed_by_an_opaque_piece_percent": 44, "daylight_through_a_10_nm_film_percent": 26, "absorption_of_a_small_sphere_in_water_um2_per_um3": {"400 to 700 nm": 11, "700 to 1350 nm": 2.7}, "mean_interband_ε2_from_800_to_2500_nm": 27}, "structure": {"cell": {"a": 6.325}, "sites": [["Ti", "4a", 0, 0, 0], ["Rh", "4c", 0.25, 0.25, 0.25], ["Zn", "4d", 0.75, 0.75, 0.75], ["In", "4b", 0.5, 0.5, 0.5]], "relaxed_in": "r²SCAN", "starting_structure": "a calculated one from the Alexandria database"}, "ground_state": {"method": "r²SCAN", "program": "dft", "energy_above_hull_meV_per_atom": 101, "magnetic_order": "none"}, "notes_on_the_results": {"notes": ["The mean ε₁ first rises through zero at 0.24 eV, but with an ε₂ of 15 that is too damped to count as a plasmon. The lowest zero that is sharp, or has little loss, is the plasmon at 13.35 eV.", "Up to 8 eV, the mean ε₂ of the transitions between bands has local peaks of 73 at 1.3 eV, 26 at 3.3 eV and 9.1 at 6.6 eV. It first reaches 1 at 0.91 eV. A clear window, in which it stays under 1 just above the plasmon, is looked for only where the plasmon lies under 5 eV.", "Between 0.5 and 5 eV, a small sphere of it in water absorbs with its most prominent peak at 2.72 eV, where its cross-section for each volume is 14 μm² per μm³ and ε is 5.4 + 15i. By 5 eV that cross-section has risen further, to 56. The sphere's plasmon needs ε₁ near −3.5 and a small ε₂."]}, "run_times": {"this_property": ["r²SCAN single point with independent-particle optics (4 atoms, 1,024 k-points, 58 bands, k·p interpolation between the k-points): 36 s on 4 vCPUs (Intel Xeon)."]}}